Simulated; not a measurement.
{"formula": "ZnP2S6", "space_group": "C2/c", "property": "elastic stiffness", "method": {"name": "r²SCAN, from the stresses under strains of about 1% with the atoms relaxed, at 0 K", "program": "dft", "known_error": "In our tests of r²SCAN on semiconductors and insulators without moments, the bulk modulus was typically 6% from the measured one (167 crystals), and the shear modulus 4%, mostly too high (57)."}, "notes": ["The constants are the independent ones, in Voigt's notation, with x along a and y in the plane of a and b.", "The first three moduli are a polycrystal's, as Hill's means of Reuss's and Voigt's bounds, and they give the sound speeds and the Debye temperature. The hydrostatic bulk modulus is a single crystal's, in the limit of zero pressure. The minimum conductivity is Cahill's estimate of what vibrations alone would carry in the same solid fully disordered, at high temperature, and isn't the crystal's.", "An elastically stable crystal can still have unstable vibrations.", "The remaining notes are on the crystal's structure and ground state.", "The gap in r²SCAN is typically 20 to 30% too narrow, by our tests."], "structure": {"cell": {"a": 12.508, "b": 12.54, "c": 5.671, "beta": 116.63}, "sites": [["Zn", "4e", 0, 0.2132, 0.25], ["P", "8f", 0.219, 0.4152, 0.3005], ["S", "8f", 0.1067, 0.0864, 0.5923], ["S", "8f", 0.1299, 0.2854, 0.1034], ["S", "8f", 0.1515, 0.44, 0.5793]], "relaxed_in": "r²SCAN", "starting_structure": "a calculated one from the Alexandria database"}, "values": {"bulk_modulus_GPa": 28.4, "shear_modulus_GPa": 19.7, "young_modulus_GPa": 48.1, "poisson_ratio": 0.22, "elastically_stable": true, "elastic_constants_GPa": {"C11": 56.2, "C12": 16.8, "C13": 16.5, "C22": 41.1, "C23": 22.8, "C33": 49.5, "C44": 22.8, "C55": 23.1, "C66": 30.2, "C15": 9.6, "C25": 1.7, "C35": -2.4, "C46": 3.2}, "density_g_per_cm3": 2.67, "hydrostatic_bulk_modulus_GPa": 28.1, "bulk_modulus_bounds_GPa": [28.1, 28.8], "shear_modulus_bounds_GPa": [18.2, 21.3], "universal_anisotropy_index": 0.86, "bulk_over_shear_modulus": 1.44, "young_moduli_along_x_y_z_GPa": [43.9, 28.9, 34.8], "linear_compressibilities_along_x_y_z_per_TPa": [11.5, 14.6, 9.4], "longitudinal_sound_speed_km_per_s": 4.53, "transverse_sound_speed_km_per_s": 2.72, "mean_sound_speed_km_per_s": 3.01, "debye_temperature_K": 319, "minimum_lattice_thermal_conductivity_W_per_m_K": 0.7}, "ground_state": {"method": "r²SCAN", "program": "dft", "energy_above_hull_meV_per_atom": 45, "magnetic_order": "none"}, "run_times": {"this_property": ["r²SCAN relaxation in a fixed cell for the elastic constants, 9 runs (18 atoms, 45 k-points): from 8 s (4 steps) to 18 s (6 steps) on 16 vCPUs (AMD EPYC), summing to 2.0 min."]}}